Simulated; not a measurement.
{"formula": "BiInO3", "space_group": "Pnma", "property": "Seebeck coefficient against doping and temperature", "of": {"carriers": "electrons"}, "method": {"name": "Boltzmann equation at a constant relaxation time, on r²SCAN's bands with spin–orbit coupling", "program": "The DFT code and BoltzTraP2 26.3.1", "known_error": "In our only tests with gaps over 1 eV in r²SCAN, on three oxides and TiCoSb, whose gaps reach 2.2 eV, it fell short of all 14 measured coefficients, typically by a third. Our checks add no k-points between the lines that a note describes, so a value can occasionally be off by several times what they show, above all where many bands cross near an edge, as in a supercell."}, "notes": ["Each mass is that of one parabolic band with as many electrons and the same conductivity or Seebeck coefficient.", "The values without an axis are for grains of all orientations side by side.", "While one sign of carrier conducts, the coefficient depends on how the relaxation time changes with energy, and not on its length. The second set of values has scattering in proportion to the density of states, which in doped crystals missed measurements by more, nearly always falling short, and sometimes had the wrong sign.", "Doping only moves the Fermi level in the static crystal's bands, which is crude at 10²¹ per cm³. Phonon drag and polarons are left out, and whether the crystal can be so doped or so heated isn't calculated.", "The remaining notes are on the crystal's structure and ground state.", "A real form can lie above another if it is made at high pressure or temperature. DFT can also misrank two forms, as r²SCAN puts rutile above anatase, and hcp Co above bcc.", "With spin–orbit coupling a gap in r²SCAN is usually too narrow, so it needn't be nearer the real one than the gap without."], "structure": {"cell": {"a": 6.038, "b": 8.125, "c": 5.6}, "sites": [["Bi", "4c", 0.0409, 0.25, 0.4881], ["In", "4a", 0, 0, 0], ["O", "4c", 0.4548, 0.25, 0.6327], ["O", "8d", 0.1842, 0.5576, 0.6701]], "relaxed_in": "r²SCAN", "starting_structure": "a calculated one from the Materials Project"}, "values": {"net_doping_per_cm3": [1e+18, 1e+19, 1e+20, 1e+21], "seebeck_coefficient_microvolt_per_K": {"300 K": [-535, -339, -167, -71], "600 K": [-662, -464, -274, -118], "900 K": [-724, -525, -330, -148]}, "seebeck_coefficient_with_scattering_by_density_of_states_microvolt_per_K": {"300 K": [-467, -271, -93, -10], "600 K": [-568, -370, -179, -42], "900 K": [-635, -437, -243, -77]}, "seebeck_coefficient_by_axis_microvolt_per_K": {"a": {"300 K": [-521, -326, -152, -71], "600 K": [-650, -453, -265, -122], "900 K": [-722, -524, -329, -154]}, "b": {"300 K": [-542, -346, -172, -73], "600 K": [-668, -470, -280, -122], "900 K": [-728, -530, -334, -152]}, "c": {"300 K": [-546, -351, -180, -69], "600 K": [-668, -471, -279, -108], "900 K": [-720, -522, -326, -138]}}, "conductivity_over_relaxation_time_1e18_per_ohm_m_s": {"300 K": [0.031, 0.31, 2.9, 20], "600 K": [0.023, 0.23, 2.2, 17], "900 K": [0.018, 0.18, 1.7, 14]}, "conductivity_over_relaxation_time_by_axis_1e18_per_ohm_m_s": {"a": {"300 K": [0.038, 0.37, 3.3, 18], "600 K": [0.025, 0.25, 2.3, 17], "900 K": [0.018, 0.18, 1.8, 14]}, "b": {"300 K": [0.029, 0.29, 2.8, 20], "600 K": [0.023, 0.23, 2.2, 17], "900 K": [0.018, 0.18, 1.7, 14]}, "c": {"300 K": [0.027, 0.27, 2.6, 21], "600 K": [0.022, 0.22, 2.1, 16], "900 K": [0.017, 0.17, 1.6, 13]}}, "fermi_level_above_the_conduction_band_bottom_eV": {"300 K": [-0.09, -0.03, 0.04, 0.17], "600 K": [-0.26, -0.14, -0.02, 0.14], "900 K": [-0.46, -0.28, -0.1, 0.11]}, "conductivity_mass_in_electron_masses": {"300 K": [0.9, 0.91, 0.98, 1.4], "600 K": [1.2, 1.2, 1.3, 1.7], "900 K": [1.6, 1.6, 1.6, 2.0]}, "seebeck_mass_in_electron_masses": {"300 K": [1.4, 1.4, 1.5, 2.4], "600 K": [1.8, 1.9, 1.9, 2.2], "900 K": [2.0, 2.0, 2.0, 2.0]}, "highest_power_factor_over_relaxation_time_1e10_W_per_m_K2_s": {"300 K": 11, "600 K": 25, "900 K": 32}, "doping_at_that_power_factor_per_cm3": {"300 K": 6e+20, "600 K": 6e+20, "900 K": 7e+20}, "seebeck_coefficient_at_that_power_factor_microvolt_per_K": {"300 K": -90, "600 K": -151, "900 K": -177}, "with_a_coefficient_of_at_least_100_microvolt_per_K": {"highest_power_factor_over_relaxation_time_1e10_W_per_m_K2_s": {"300 K": 11}, "doping_at_that_power_factor_per_cm3": {"300 K": 4e+20}, "seebeck_coefficient_at_that_power_factor_microvolt_per_K": {"300 K": -100}}, "gap_of_these_bands_eV": 2.72}, "ground_state": {"method": "r²SCAN", "program": "dft", "energy_above_hull_meV_per_atom": 36, "magnetic_order": "none"}, "notes_on_the_results": {"notes": ["The bands have a gap of 2.72 eV, against a gap of 3.00 eV without spin–orbit coupling.", "Within 0.3 eV of their bottom, the conduction bands have minima at a point near k = (0.25, 0, 0) (2 valleys), at a point near k = (0, 0.42, 0.29) (2 valleys, 0.12 eV higher) and at the zone-boundary point k = (0, 0.5, 0.5) (one valley, 0.24 eV higher). Here k is in the reciprocal axes of the conventional cell. Valleys with a barrier of under 15 meV between them count as one. Where two bands cross, the interpolation can make the crossing look like a valley.", "The sums count the calculated bands' states within 1.2 eV of the band edges, with BoltzTraP2's limit on the Fermi function's argument (fd._FD_XMAX) set to 60. For the second set, our script finds the mean squared velocity at each energy in bins of 0.005 meV, on up to eight randomly shifted k-meshes.", "BoltzTraP2 interpolated the bands from 393 k-points that symmetry leaves distinct, and misses further points near the edges by about 1 meV. The crystal's lattice planes lie up to 8.1 Å apart, so each k-point near a band edge was put on a line of 16 across the zone, at right angles to those planes. As a check, the sums were repeated with lines of half as many, and with a Fourier series that is smoother from one line to the next, each time with other random shifts. That changes the given tables of Seebeck coefficients and conductivities by 3% or less, with a coefficient's size taken as at least 86 μV/K and at most 500.", "The highest power factor is sought among the dopings of 10¹⁷ to 10²¹ per cm³ that give the coefficient the carriers' own sign, and leave the Fermi level within 0.5 eV of the gap. At 300 K its coefficient is under 100 μV/K in size, so the carriers' own conduction of heat would leave a poor thermoelectric.", "The remaining notes are on the crystal's structure and ground state.", "Another structure of this formula, one from the Materials Project in space group Pna2_1, lies 8 meV per atom below the crystal.", "Without spin–orbit coupling, a wide gap in r²SCAN of an oxide of Bi is typically within about 10% of the measured edge of absorption."]}, "run_times": {"this_property": ["r²SCAN+SOC single point with band energies, 5 runs (20 atoms, 36 k-points): from 20 s (bands at 21 k-points) to 1.8 min (bands at 122 k-points) on 16 vCPUs, summing to 5.0 min.", "BoltzTraP2, band interpolation and Boltzmann transport, 3 runs (20 atoms, 10 bands): from 9 s (235 irreducible k-points) to 12 s (393 irreducible k-points) on 4 vCPUs (AMD EPYC), summing to 32 s.", "BoltzTraP2, band interpolation and search for valleys (20 atoms, 10 bands, 155 irreducible k-points): 4 s on 4 vCPUs (AMD EPYC).", "Together these used 82 vCPU-minutes."]}}